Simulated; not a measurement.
{"formula": "Ti2V2N3", "space_group": "C2/m", "property": "magnetic ground state among collinear orders", "method": {"name": "r²SCAN", "program": "dft", "known_error": "On metals of V to Ni other than oxides and halides in our tests, it told rightly whether a magnet has a net moment or is an antiferromagnet in 82 of 96, made strong magnets' net moments 14% too large on average, and gave moments to 13 of 22 that have no magnetic order. Its competing phases and elements may have used any of our builds. Put on one zero, their energies agreed within 0.13 meV per atom in nine of ten, but about one magnetic run in fifty ended in another state."}, "notes": ["The moments are spins alone, and a site's is that within a sphere whose radius is about 0.4 of its atom's shortest bond.", "Moments that are too large can reverse the polarisation's sign, as they do in iron.", "In our tests r²SCAN made most magnetic metals' net moments too large, a few by over half. A weak moment can be several times too large, and even a large one may not be real."], "caution": "Some of these results are doubtful; see the notes after them.", "values": {"magnetic_order": "ferromagnetic", "kind_of_order_is_decided_in_this_method": false, "net_moment_μB_per_formula_unit": 0.61, "magnetisation_T": 0.1, "site_moments_μB": {"Ti": -0.04, "V": 0.26}, "spin_polarisation_at_fermi_level_percent": -21, "list_of_orders": [{"order": "parallel spins", "energy_meV_per_magnetic_atom": 0}, {"order": "no moments", "energy_meV_per_magnetic_atom": 4.0}]}, "structure": {"cell": {"a": 9.798, "b": 2.951, "c": 5.067, "beta": 104.18}, "sites": [["Ti", "4i", 0.381, 0, 0.138], ["V", "4i", 0.1431, 0, 0.3612], ["N", "2a", 0, 0, 0], ["N", "4i", 0.2467, 0, 0.7543]], "relaxed_in": "r²SCAN", "starting_structure": "a calculated one from the Alexandria database"}, "ground_state": {"method": "r²SCAN", "program": "dft", "energy_above_hull_meV_per_atom": 72}, "notes_on_the_results": {"notes": ["By their coarse meshes of k-points, the list's energies can be several meV off.", "The polarisation is averaged over about 0.1 eV, and is negative since it favours the minority spin.", "The magnetic order is undecided, since the lowest states are too close to rank with confidence. One of them has no moments, and the values are for another. The pairs that N bridges at over 140° are V–N–V at 4.03 Å (180°). DFT often gives a metal weak moments that the real one lacks, so this one's may not be real.", "This is the lowest state found from eight collinear starts. The list's distances and energies, per V, are from rougher runs with fewer k-points, on the structure relaxed from parallel spins. With the two compared states relaxed and with the full k-points, the best other state lies 0.7 meV per V higher."]}}